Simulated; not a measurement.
{"formula": "CuSn2", "space_group": "I4/mcm", "property": "Bader charges", "method": {"name": "r²SCAN, with Bader's analysis of the density", "program": "our DFT code", "known_error": "In our tests on over 100 crystals, our DFT code's and VASP's mean charges of an element differed by 0.01 e in the median, and by about 0.3 e at most, in perchlorates, where our DFT code's match a calculation with all the electrons."}, "notes": ["A Bader charge is not an oxidation state: in a salt it's usually smaller, and in an alloy it also counts how the atoms share the space.", "Our own script averages the atoms' charges, and gives any maximum of the density on a bond between two like atoms of a non-metal or metalloid to those atoms.", "Electrons between the atoms, as in an electride, count as an atom's unless the density has a maximum there.", "The values leave out spin–orbit coupling.", "The remaining notes are on the crystal's structure and ground state.", "r²SCAN puts grey tin, the reference for Sn, about 0.1 eV per atom too far below white tin, the metal (against the real difference in Mehl et al., arXiv:2010.07168). So a metal's formation energy can be about 0.1 eV too high for each Sn atom, as our fit to measured intermetallics also finds, with a wide scatter. That changes its energy above the hull only where elemental Sn is a competing phase."], "caution": "The crystal's structure or ground state is in some doubt; see the notes after the results.", "values": {"mean_charges_e": {"Cu": -0.18, "Sn": 0.09}, "mean_basin_volumes_Å3": {"Cu": 14.7, "Sn": 23.8}}, "structure": {"cell": {"a": 6.774, "c": 5.434}, "sites": [["Cu", "4a", 0, 0, 0.25], ["Sn", "8h", 0.164, 0.664, 0]], "relaxed_in": "r²SCAN", "starting_structure": "a calculated one from the Alexandria database"}, "ground_state": {"method": "r²SCAN", "program": "our DFT code", "energy_above_hull_meV_per_atom": 156, "magnetic_order": "none"}, "notes_on_the_results": {"notes": ["The remaining notes are on the crystal's structure and ground state.", "Another structure of this formula, one from Alexandria in space group R-3m, lies 63 meV per atom below the crystal."]}, "run_times": {"this_property": ["Our DFT code, r²SCAN single point with Bader charges (6 atoms, 9×9×9 k-mesh): 24 s on 4 vCPUs (Intel Xeon)."]}}